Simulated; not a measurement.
{"formula": "Y4GeP3", "space_group": "Pm-3m", "property": "orbital make-up of the electronic states", "method": {"name": "r²SCAN, with Löwdin's projections of the states", "program": "our DFT code", "known_error": "In our tests on 61 crystals, our DFT code and VASP agreed within 0.05 eV on a centre and 1 point on a share nine times in ten, but another choice of orbitals often changes a share by 10 to 60% of itself, and typically moves a centre by 0.1 eV, or by 0.3 for an early metal's d and 0.7 for a metal's p."}, "notes": ["Our DFT code projects the states on free atoms' orbitals, made orthogonal by Löwdin's method, and our own script averages over energy, so counts and shares are approximate.", "A shell's centre is the mean energy of the middle 80% of its filled states, over all its element's atoms, and its marks are the means around their 10% and 90% points. Its count includes its share of the bonds, so a formally empty shell has one too.", "Energies are from the Fermi level, and states are counted down to −17 eV. A shell may have gaps between its marks, so its centre is a mean and needn't be a level. Weight in a distant band can pull a mark far out, and the centre too.", "Densities of states are of both spins, and are converged to about 5%, except beside narrow peaks and in dips. Those at the Fermi level are averaged over about 0.1 eV, so beside a steep edge they take in its tail.", "The rest of the states lies in shells that aren't named, such as most elements' outer s, or in no orbital, as between the atoms. Most metals' empty p shells aren't projected on, so their neighbours' counts and shares take in part of that weight.", "The d shell of Y is wide enough to take in part of the neighbours' states, so its weight in the filled states and at the Fermi level can be too high."], "values": {"filled_shells": {"Y 4d": {"electrons_per_atom": 2.0, "centre_eV": null, "lower_mark_eV": null, "upper_mark_eV": -0.6}, "Ge 4s": {"electrons_per_atom": 1.4, "centre_eV": -7.63, "lower_mark_eV": -7.9, "upper_mark_eV": -6.6}, "Ge 4p": {"electrons_per_atom": 3.0, "centre_eV": -1.13, "lower_mark_eV": -2.8, "upper_mark_eV": -0.3}, "P 3p": {"electrons_per_atom": 4.0, "centre_eV": -1.9, "lower_mark_eV": -3.1, "upper_mark_eV": -0.8}}, "states_at_the_fermi_level_per_eV_per_atom": 0.27, "mean_states_per_eV_per_atom_in_ranges_from_the_fermi_level": {"−1.5 to 0 eV": 0.79, "−0.3 to 0 eV": 0.32, "0 to 0.3 eV": 0.26, "0 to 1.5 eV": 0.16}, "shares_at_the_fermi_level_percent": {"Ge 4p": 40, "Y 4d": 37, "P 3p": 20, "the rest": 3}, "states_at_the_fermi_level_per_eV_per_atom_of_its_element": {"Y 4d": 0.2, "Ge 4s": 0.006, "Ge 4p": 0.87, "P 3p": 0.15}}, "structure": {"cell": {"a": 5.728}, "sites": [["Y", "1a", 0, 0, 0], ["Y", "3c", 0, 0.5, 0.5], ["Ge", "1b", 0.5, 0.5, 0.5], ["P", "3d", 0.5, 0, 0]], "relaxed_in": "r²SCAN", "starting_structure": "a calculated one from the Alexandria database"}, "ground_state": {"method": "r²SCAN", "program": "our DFT code", "energy_above_hull_meV_per_atom": 77, "magnetic_order": "none"}, "notes_on_the_results": {"notes": ["Part of Y 4d lies far down, among the s bands, which pull its lower mark down to −8.1 eV, and can pull its centre too, which comes out at −2.22 eV, so neither is given as a value.", "Within 1.5 eV of the Fermi level the density of states, per eV and atom and averaged over about 0.1 eV, is highest (1.29) at −1.00 eV. It stays above half of that from −2.12 to −0.53 eV, which reaches beyond those 1.5 eV. Within 1.5 eV of the Fermi level it is lowest (0.056) at +0.65 eV."]}, "run_times": {"this_property": ["Our DFT code, r²SCAN single point with density of states (8 atoms, 6×6×6 k-mesh, 12×12×12 k-mesh for the density of states): 31 s on 4 vCPUs (Intel Xeon)."]}}